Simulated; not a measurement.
{"formula": "Sb(TeO3)Cl", "space_group": "Pnma", "property": "infrared spectrum", "method": {"name": "r²SCAN+rVV10, from the harmonic vibrations at Γ and the Born charges, with the response to a field in r²SCAN", "program": "dft", "known_error": "In our tests of r²SCAN on 200 measured infrared and Raman lines of 41 crystals, half of the frequencies were within 1.6% and nine in ten within 7%, soft ones worst, but no intensity was compared with a measurement."}, "notes": ["By symmetry, the optical modes are 11Ag + 7B1g + 11B2g + 7B3g, seen in Raman spectra alone; 10B1u + 6B2u + 10B3u, seen in infrared spectra alone; and 7Au, seen in neither.", "Only a few kinds of bond are examined in naming a mode's motion, so it may also stretch others.", "The lines are at their harmonic, transverse frequencies, and a negative one is imaginary. Stability away from Γ wasn't calculated. Intensities are areas, averaged over directions and for a mole of the formula as it's written. A relative one has the largest as 100, and is null where symmetry forbids the line. Brackets give the direction of the field that is absorbed. Only the main shares of the kinetic energy are given.", "The values leave out spin–orbit coupling.", "The remaining notes are on the crystal's structure and ground state.", "The gap in r²SCAN+rVV10 is typically 20 to 30% too narrow, by our tests."], "structure": {"cell": {"a": 11.17, "b": 5.409, "c": 7.197}, "sites": [["Sb", "4c", 0.2487, 0.25, 0.0773], ["Te", "4c", 0.4297, 0.25, 0.6761], ["Cl", "4c", 0.0787, 0.25, 0.4003], ["O", "4c", 0.2798, 0.25, 0.8003], ["O", "8d", 0.1249, 0.5027, 0.0075]], "relaxed_in": "r²SCAN+rVV10", "starting_structure": "a calculated one from the Materials Project"}, "values": {"infrared_active_lines": 26, "strongest_line_cm-1": null, "as_calculated_for_the_unstable_structure": {"strongest_line_cm-1": 617, "its_intensity_km_per_mol": 1401, "total_intensity_km_per_mol": 4722, "highest_polar_longitudinal_frequency_cm-1": 809, "lines": [{"frequency_cm-1": -50, "symmetry": "Au", "relative_intensity": null, "raman_active": false, "kinetic_energy": "Cl 64%, O 24%"}, {"frequency_cm-1": -27, "symmetry": "B2u (∥ b)", "relative_intensity": 26, "raman_active": false, "kinetic_energy": "Cl 73%"}, {"frequency_cm-1": 27, "symmetry": "B3g", "relative_intensity": null, "raman_active": true, "kinetic_energy": "Sb 52%, Te 34%"}, {"frequency_cm-1": 47, "symmetry": "Au", "relative_intensity": null, "raman_active": false, "kinetic_energy": "Sb 51%, Te 30%"}, {"frequency_cm-1": 48, "symmetry": "Ag", "relative_intensity": null, "raman_active": true, "kinetic_energy": "Sb 58%, Te 22%, O 16%"}, {"frequency_cm-1": 49, "symmetry": "B1g", "relative_intensity": null, "raman_active": true, "kinetic_energy": "Sb 60%, Te 28%"}, {"frequency_cm-1": 67, "symmetry": "B2g", "relative_intensity": null, "raman_active": true, "kinetic_energy": "Te 50%, Sb 23%, Cl 16%"}, {"frequency_cm-1": 74, "symmetry": "Ag", "relative_intensity": null, "raman_active": true, "kinetic_energy": "Cl 87%"}, {"frequency_cm-1": 81, "symmetry": "B1u (∥ c)", "relative_intensity": 0, "raman_active": false, "kinetic_energy": "Cl 79%"}, {"frequency_cm-1": 85, "symmetry": "B3u (∥ a)", "relative_intensity": 5, "raman_active": false, "kinetic_energy": "Cl 70%, Sb 22%"}, {"frequency_cm-1": 86, "symmetry": "B2g", "relative_intensity": null, "raman_active": true, "kinetic_energy": "Cl 62%, Sb 25%"}, {"frequency_cm-1": 93, "symmetry": "B3u (∥ a)", "relative_intensity": 0, "raman_active": false, "kinetic_energy": "Te 48%, Cl 33%"}, {"frequency_cm-1": 95, "symmetry": "B1u (∥ c)", "relative_intensity": 0, "raman_active": false, "kinetic_energy": "Sb 60%, Te 21%, O 16%"}, {"frequency_cm-1": 96, "symmetry": "B1g", "relative_intensity": null, "raman_active": true, "kinetic_energy": "Cl 74%, O 25%"}, {"frequency_cm-1": 101, "symmetry": "B3g", "relative_intensity": null, "raman_active": true, "kinetic_energy": "Cl 84%"}, {"frequency_cm-1": 108, "symmetry": "B2g", "relative_intensity": null, "raman_active": true, "kinetic_energy": "Te 38%, Sb 34%, Cl 17%"}, {"frequency_cm-1": 112, "symmetry": "Ag", "relative_intensity": null, "raman_active": true, "kinetic_energy": "Sb 65%, Te 21%"}, {"frequency_cm-1": 121, "symmetry": "B1u (∥ c)", "relative_intensity": 14, "raman_active": false, "kinetic_energy": "Cl 54%, Te 31%"}, {"frequency_cm-1": 126, "symmetry": "B3u (∥ a)", "relative_intensity": 2, "raman_active": false, "kinetic_energy": "Cl 50%, Sb 39%"}, {"frequency_cm-1": 127, "symmetry": "Ag", "relative_intensity": null, "raman_active": true, "kinetic_energy": "Te 63%, Cl 21%"}, {"frequency_cm-1": 138, "symmetry": "B1u (∥ c)", "relative_intensity": 3, "raman_active": false, "kinetic_energy": "Sb 38%, Te 30%, Cl 21%"}, {"frequency_cm-1": 142, "symmetry": "Au", "relative_intensity": null, "raman_active": false, "kinetic_energy": "O 51%, Te 22%, Sb 16%"}, {"frequency_cm-1": 143, "symmetry": "B2u (∥ b)", "relative_intensity": 0, "raman_active": false, "kinetic_energy": "O 35%, Sb 34%, Te 31%"}, {"frequency_cm-1": 149, "symmetry": "Ag", "relative_intensity": null, "raman_active": true, "kinetic_energy": "Cl 41%, Te 28%, Sb 23%"}, {"frequency_cm-1": 152, "symmetry": "B2g", "relative_intensity": null, "raman_active": true, "kinetic_energy": "Cl 47%, Sb 25%, Te 16%"}, {"frequency_cm-1": 154, "symmetry": "B3g", "relative_intensity": null, "raman_active": true, "kinetic_energy": "Te 42%, O 34%, Sb 24%"}, {"frequency_cm-1": 160, "symmetry": "B1g", "relative_intensity": null, "raman_active": true, "kinetic_energy": "Te 41%, O 30%, Sb 24%"}, {"frequency_cm-1": 161, "symmetry": "B3u (∥ a)", "relative_intensity": 1, "raman_active": false, "kinetic_energy": "Te 37%, Cl 32%, Sb 24%"}, {"frequency_cm-1": 166, "symmetry": "Au", "relative_intensity": null, "raman_active": false, "kinetic_energy": "O 46%, Te 29%"}, {"frequency_cm-1": 168, "symmetry": "B2g", "relative_intensity": null, "raman_active": true, "kinetic_energy": "Sb 48%, Te 21%, Cl 19%"}, {"frequency_cm-1": 174, "symmetry": "B2u (∥ b)", "relative_intensity": 1, "raman_active": false, "kinetic_energy": "O 82%"}, {"frequency_cm-1": 183, "symmetry": "B3u (∥ a)", "relative_intensity": 0, "raman_active": false, "kinetic_energy": "Sb 43%, Te 38%, O 18%"}, {"frequency_cm-1": 189, "symmetry": "Ag", "relative_intensity": null, "raman_active": true, "kinetic_energy": "Cl 41%, Te 32%, Sb 22%"}, {"frequency_cm-1": 193, "symmetry": "B1u (∥ c)", "relative_intensity": 0, "raman_active": false, "kinetic_energy": "Te 38%, Cl 29%, Sb 25%"}, {"frequency_cm-1": 194, "symmetry": "B2g", "relative_intensity": null, "raman_active": true, "kinetic_energy": "Te 38%, Cl 37%, Sb 18%"}, {"frequency_cm-1": 194, "symmetry": "B1g", "relative_intensity": null, "raman_active": true, "kinetic_energy": "O 67%, Te 18%"}, {"frequency_cm-1": 206, "symmetry": "B3g", "relative_intensity": null, "raman_active": true, "kinetic_energy": "O 83%"}, {"frequency_cm-1": 269, "symmetry": "B2u (∥ b)", "relative_intensity": 4, "raman_active": false, "kinetic_energy": "O 75%"}, {"frequency_cm-1": 273, "symmetry": "B3g", "relative_intensity": null, "raman_active": true, "kinetic_energy": "O 72%"}, {"frequency_cm-1": 278, "symmetry": "Au", "relative_intensity": null, "raman_active": false, "kinetic_energy": "O 86%"}, {"frequency_cm-1": 281, "symmetry": "B1g", "relative_intensity": null, "raman_active": true, "kinetic_energy": "O 83%"}, {"frequency_cm-1": 301, "symmetry": "B3u (∥ a)", "relative_intensity": 20, "raman_active": false, "kinetic_energy": "O 87%"}, {"frequency_cm-1": 327, "symmetry": "B1u (∥ c)", "relative_intensity": 0, "raman_active": false, "kinetic_energy": "O 87%"}, {"frequency_cm-1": 332, "symmetry": "Ag", "relative_intensity": null, "raman_active": true, "kinetic_energy": "O 91%"}, {"frequency_cm-1": 347, "symmetry": "B2g", "relative_intensity": null, "raman_active": true, "kinetic_energy": "O 90%"}, {"frequency_cm-1": 409, "symmetry": "B2g", "relative_intensity": null, "raman_active": true, "kinetic_energy": "O 79%"}, {"frequency_cm-1": 422, "symmetry": "B2u (∥ b)", "relative_intensity": 15, "raman_active": false, "kinetic_energy": "O 90%", "motion": "stretches Sb–O"}, {"frequency_cm-1": 422, "symmetry": "Au", "relative_intensity": null, "raman_active": false, "kinetic_energy": "O 89%", "motion": "stretches Sb–O"}, {"frequency_cm-1": 422, "symmetry": "B3u (∥ a)", "relative_intensity": 0, "raman_active": false, "kinetic_energy": "O 79%, Te 15%"}, {"frequency_cm-1": 429, "symmetry": "Ag", "relative_intensity": null, "raman_active": true, "kinetic_energy": "O 80%"}, {"frequency_cm-1": 440, "symmetry": "B1u (∥ c)", "relative_intensity": 17, "raman_active": false, "kinetic_energy": "O 79%"}, {"frequency_cm-1": 459, "symmetry": "B3g", "relative_intensity": null, "raman_active": true, "kinetic_energy": "O 90%", "motion": "stretches Sb–O"}, {"frequency_cm-1": 460, "symmetry": "B1g", "relative_intensity": null, "raman_active": true, "kinetic_energy": "O 89%", "motion": "stretches Sb–O"}, {"frequency_cm-1": 488, "symmetry": "B1u (∥ c)", "relative_intensity": 13, "raman_active": false, "kinetic_energy": "O 85%"}, {"frequency_cm-1": 503, "symmetry": "Ag", "relative_intensity": null, "raman_active": true, "kinetic_energy": "O 86%"}, {"frequency_cm-1": 515, "symmetry": "B3u (∥ a)", "relative_intensity": 15, "raman_active": false, "kinetic_energy": "O 83%"}, {"frequency_cm-1": 538, "symmetry": "B2g", "relative_intensity": null, "raman_active": true, "kinetic_energy": "O 85%"}, {"frequency_cm-1": 616, "symmetry": "Au", "relative_intensity": null, "raman_active": false, "kinetic_energy": "O 93%", "motion": "stretches Te–O"}, {"frequency_cm-1": 617, "symmetry": "B2u (∥ b)", "relative_intensity": 100, "raman_active": false, "kinetic_energy": "O 93%", "motion": "stretches Te–O"}, {"frequency_cm-1": 627, "symmetry": "B1g", "relative_intensity": null, "raman_active": true, "kinetic_energy": "O 94%", "motion": "stretches Te–O"}, {"frequency_cm-1": 628, "symmetry": "B3g", "relative_intensity": null, "raman_active": true, "kinetic_energy": "O 94%", "motion": "stretches Te–O"}, {"frequency_cm-1": 649, "symmetry": "B1u (∥ c)", "relative_intensity": 64, "raman_active": false, "kinetic_energy": "O 95%", "motion": "stretches Te–O and Sb–O"}, {"frequency_cm-1": 664, "symmetry": "Ag", "relative_intensity": null, "raman_active": true, "kinetic_energy": "O 95%", "motion": "stretches Te–O and Sb–O"}, {"frequency_cm-1": 732, "symmetry": "B3u (∥ a)", "relative_intensity": 22, "raman_active": false, "kinetic_energy": "O 96%", "motion": "stretches Te–O and Sb–O"}, {"frequency_cm-1": 760, "symmetry": "B2g", "relative_intensity": null, "raman_active": true, "kinetic_energy": "O 95%", "motion": "stretches Te–O and Sb–O"}, {"frequency_cm-1": 765, "symmetry": "B3u (∥ a)", "relative_intensity": 11, "raman_active": false, "kinetic_energy": "O 94%", "motion": "stretches Te–O and Sb–O"}, {"frequency_cm-1": 774, "symmetry": "B2g", "relative_intensity": null, "raman_active": true, "kinetic_energy": "O 94%", "motion": "stretches Te–O and Sb–O"}, {"frequency_cm-1": 792, "symmetry": "Ag", "relative_intensity": null, "raman_active": true, "kinetic_energy": "O 95%", "motion": "stretches Te–O and Sb–O"}, {"frequency_cm-1": 807, "symmetry": "B1u (∥ c)", "relative_intensity": 1, "raman_active": false, "kinetic_energy": "O 94%", "motion": "stretches Te–O"}]}}, "ground_state": {"method": "r²SCAN+rVV10", "program": "dft", "energy_above_hull_meV_per_atom": 0, "magnetic_order": "none"}, "notes_on_the_results": {"notes": ["No line or strength counts as a value, since the structure is unstable.", "The Born charges, as means over directions and each element's atoms, are 3.88 for Sb, 4.46 for Te, −1.77 for Cl and −2.19 for O. A line's dipole needn't follow from the mean Born charges, since their principal values run from 2.58 to 5.03 for Sb, from 3.18 to 5.65 for Te, from −2.12 to −1.07 for Cl and from −4.20 to −0.92 for O.", "An imaginary frequency means that in r²SCAN+rVV10 the crystal would distort along that vibration. Moving the atoms along the vibration at 50i cm⁻¹ would lower the space group to P2_12_12_1."]}, "run_times": {"this_property": ["r²SCAN+rVV10 finite-difference Γ-point phonons with their ground state (24 atoms, 24 k-points): 2.0 min on 16 vCPUs (AMD EPYC).", "r²SCAN DFPT permittivity and Born charges with their ground state (24 atoms, 24 k-points, further k-points of its own for the field's response): 19 s on 16 vCPUs (AMD EPYC).", "Together these used 38 vCPU-minutes."]}}